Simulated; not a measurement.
{"formula": "Ca3Ag3SiP2", "space_group": "P-62m", "property": "plasma frequency and Fermi velocity", "method": {"name": "r²SCAN", "program": "The DFT code and BoltzTraP2 26.3.1", "known_error": "In our tests on 28 metals, its plasma frequencies missed the measured ones by 13% in the median and were mostly too high, most of all in the magnets Fe and FeSn, at 1.7 and 2.6 times the measured."}, "notes": ["BoltzTraP2 interpolated the bands from 252 irreducible k-points. The sums over the Fermi surface are at 300 K, without spin–orbit coupling. The plasma frequency is Drude's, unscreened. All electrons are taken to have one mean free path λ, which isn't calculated. Correlations that make electrons heavier are left out."], "values": {"plasma_frequency_eV": 2.79, "rms_fermi_velocity_1e5_m_per_s": 5.12, "resistivity_times_mean_free_path_1e-16_ohm_m2": 34.9, "lowest_plasma_frequency_eV": 2.13, "highest_plasma_frequency_eV": 3.79, "resistivity_times_mean_free_path_along_best_axis_1e-16_ohm_m2": 20.9, "resistivity_times_mean_free_path_along_worst_axis_1e-16_ohm_m2": 52.5}, "structure": {"cell": {"a": 7.112, "c": 4.112}, "sites": [["Ca", "3f", 0.4259, 0, 0], ["Ag", "3g", 0.7569, 0, 0.5], ["Si", "1a", 0, 0, 0], ["P", "2d", "1/3", "2/3", 0.5]], "relaxed_in": "r²SCAN", "starting_structure": "a calculated one, made by putting other elements into a structure from the Materials Project or the Crystallography Open Database and relaxing it with the learned potential PET-OMat"}, "ground_state": {"method": "r²SCAN", "program": "dft", "energy_above_hull_meV_per_atom": 22, "magnetic_order": "none"}, "notes_on_the_results": {"notes": ["The plasma frequency is 2.13 eV in the ab plane and 3.79 along c, with a root mean square of 2.79. On their own k-mesh, these sums have 0.23 states per eV and atom at the Fermi level.", "The resistivity times λ is 52.5 × 10⁻¹⁶ Ω m² in the ab plane and 20.9 along c, with a harmonic mean of 34.9."]}, "run_times": {"this_property": ["r²SCAN single point with band energies, 2 runs (9 atoms, 360 k-points): 29 s (bands at 48 k-points) and 33 s (bands at 108 k-points) on 4 vCPUs (AMD EPYC).", "r²SCAN single point with band energies, 3 runs (9 atoms, 360 k-points): from 16 s (bands at 320 k-points) to 18 s (bands at 252 k-points) on 16 vCPUs (AMD EPYC), summing to 51 s.", "BoltzTraP2, band interpolation and Boltzmann transport, 3 runs (9 atoms): from 3 s (3 bands, 48 irreducible k-points) to 4 s (3 bands, 252 irreducible k-points) on 4 vCPUs (AMD EPYC), summing to 11 s.", "Together these used 18 vCPU-minutes."]}}